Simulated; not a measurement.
{"material": "AlN with Li on 4.17% of the cation sites and Hf on 8.33% of the cation sites, stress-free", "wanted": "its permittivity, stiffness and piezoelectric constants", "series": ["AlN with 2 Li on cation sites and 4 X on cation sites, in a cell of 48 formula units, stress-free: the element X changes", "AlN with n Li on cation sites and 2n Hf on cation sites, in a cell of 48 formula units, stress-free: the number n changes"], "method": "Plane-wave PAW DFT in our DFT code, at 0 K, in a neutral periodic cell of 48 formula units, Al42Hf4Li2N48, with a smooth cutoff centred at 570 eV (510 in HSE06). Structures were searched with the learned potential PET-MAD, and relaxed on the forces of r²SCAN+rVV10. The cations are in one fixed quasi-random arrangement. The cell's a and c are relaxed, and it keeps its hexagonal shape. Values in r²SCAN, PBEsol, LDA and HSE06 are each relaxed again in that functional, on its own lattice. Gaps are between the last filled and the first empty level on four k-points that include Γ, after a search for lower electronic states. Optical permittivities and Born charges are by perturbation theory, on k-points that our DFT code refines. The ions' harmonic response, the stiffness and the Berry phases are by finite differences on the k-point (¼, ¼, ¼), and in HSE06 on those four points.", "definitions": "Permittivities are relative and at fixed strain, stiffnesses are at fixed field, and piezoelectric constants are the proper ones. All are those of one domain, with no part from moving walls, hopping defects or a change of phase. Axis 3 is c, from a cation to the anion that it bonds along c, and the tensors are averaged about it. d33f = e33/C33 and e31f = e31 − e33·C13/C33 are a clamped film's, kt² = e33²/(e33² + ε₀·ε33·C33), and the sound speed is the longitudinal one at open circuit. The effective polar frequency is that at which one vibration with all the Born charges' strength would give the ions' part of the permittivity. The shifts are means along axis 3, for a field or a strain along it, and linearity is tested only there. Coordinations are Hoppe's effective ones.", "known_errors": ["Mean errors of r²SCAN+rVV10 against measurements at room temperature, with marks that were set beforehand: undoped wurtzites' stiffness, 5% on 15 values (mark 10%); undoped wurtzites' piezoelectric constants, 17% on 6 values (mark 20%); undoped wurtzites' static permittivity, 8% on 5 values (mark 15%); AlScN's stiffness, 5% on 14 values (mark 10%) and 8% on 6 changes with doping (mark 50%); AlScN's piezoelectric constants e, 10% on 11 values (mark 20%) and 22% on 2 changes with doping (mark 50%); AlScN's piezoelectric constants d, 13% on 7 values (mark 30%); d33 in wurtzite alloys other than AlScN, 57% on 4 values (mark 30%), which misses; their gain in d33, 37% on 6 changes with doping (mark 50%); AlN alloys' coupling, 36% on 7 values (mark 30%) and 65% on 2 changes with doping (mark 50%), which misses; AlN alloys' sound speed, 6% on 5 values (mark 7%) and 20% on 3 changes with doping (mark 50%); AlN alloys' static permittivity, 19% on 8 values (mark 20%); wurtzites' optical permittivity, 12% on 11 values (mark 10%) and 37% on 5 changes with doping (mark 50%), which misses.", "For AlN and its alloys alone, the sizes were off by these amounts: static permittivity −35 to +15% (9 values); constants e −13 to +24% (14 values); constants d −22 to +28% (9 values); coupling −4 to +94% (7 values); stiffness −16 to +14% (19 values); optical permittivity −6 to −3% (3 values).", "Most alloys' measured values are films' or resonators', and laboratories differ by up to about half, so that error may not all be the method's. Strained films, GaN's piezoelectric constants and hosts other than AlN, GaN and ZnO weren't checked against measurements.", "Against denser k-meshes, in three alloys, the semilocal permittivities, stiffnesses and e33 moved by 0.2% at most, and the shears' e by under 2%.", "In 8 polar cells VASP, along our DFT code's patterns of shifts, differed on average by 12.6% in the ions' part of ε33, 1.2% in e33 and 0.3% in C33.", "In 12 nitride alloys, the standard deviation between two or three quasi-random arrangements was 0 to 8% in e33, 1 to 12% in d33f and 0 to 5% in ε33."], "phases": {"wurtzite": {"static_permittivity_33": {"r²SCAN+rVV10": 10.44, "r²SCAN": 10.45, "PBEsol": 11.19, "LDA": 10.93, "HSE06": 10.48}, "static_permittivity_11": {"r²SCAN+rVV10": 8.33, "r²SCAN": 8.35, "PBEsol": 8.87, "LDA": 8.67, "HSE06": 8.28}, "optical_permittivity_33": {"r²SCAN+rVV10": 4.7, "r²SCAN": 4.68, "PBEsol": 5.14, "LDA": 5.05, "HSE06": 4.57}, "optical_permittivity_11": {"r²SCAN+rVV10": 4.47, "r²SCAN": 4.46, "PBEsol": 4.87, "LDA": 4.79, "HSE06": 4.37}, "e33_C_per_m2": {"r²SCAN+rVV10": 1.82, "r²SCAN": 1.76, "PBEsol": 1.91, "LDA": 1.99, "HSE06": 1.86}, "e31_C_per_m2": {"r²SCAN+rVV10": -0.64, "r²SCAN": -0.61, "PBEsol": -0.67, "LDA": -0.7, "HSE06": -0.64}, "e15_C_per_m2": {"r²SCAN+rVV10": -0.3, "r²SCAN": -0.29, "PBEsol": -0.33, "LDA": -0.34, "HSE06": -0.3}, "d33_pm_per_V": {"r²SCAN+rVV10": 8.2, "r²SCAN": 7.9, "PBEsol": 9.8, "LDA": 9.9, "HSE06": 8.6}, "d31_pm_per_V": {"r²SCAN+rVV10": -3.2, "r²SCAN": -3.1, "PBEsol": -3.9, "LDA": -3.9, "HSE06": -3.4}, "d15_pm_per_V": {"r²SCAN+rVV10": -2.8, "r²SCAN": -2.6, "PBEsol": -3.3, "LDA": -3.3, "HSE06": -2.7}, "d33f_pm_per_V": {"r²SCAN+rVV10": 5.85, "r²SCAN": 5.64, "PBEsol": 6.72, "LDA": 6.72, "HSE06": 6.06}, "e31f_C_per_m2": {"r²SCAN+rVV10": -1.32, "r²SCAN": -1.25, "PBEsol": -1.44, "LDA": -1.52, "HSE06": -1.35}, "thickness_coupling_kt2_percent": {"r²SCAN+rVV10": 10.3, "r²SCAN": 9.7, "PBEsol": 11.5, "LDA": 12.1, "HSE06": 10.8}, "C33_GPa": {"r²SCAN+rVV10": 312, "r²SCAN": 312, "PBEsol": 284, "LDA": 296, "HSE06": 307}, "C11_GPa": {"r²SCAN+rVV10": 356, "r²SCAN": 355, "PBEsol": 330, "LDA": 346, "HSE06": 355}, "C12_GPa": {"r²SCAN+rVV10": 136, "r²SCAN": 133, "PBEsol": 132, "LDA": 139, "HSE06": 136}, "C13_GPa": {"r²SCAN+rVV10": 115, "r²SCAN": 113, "PBEsol": 114, "LDA": 121, "HSE06": 116}, "C44_GPa": {"r²SCAN+rVV10": 109, "r²SCAN": 110, "PBEsol": 100, "LDA": 104, "HSE06": 110}, "sound_speed_along_c_km_per_s": {"r²SCAN+rVV10": 9.23, "r²SCAN": 9.23, "PBEsol": 8.91, "LDA": 9.01, "HSE06": 9.19}, "gap_eV": {"r²SCAN+rVV10": 3.46, "r²SCAN": 3.48, "PBEsol": 2.97, "LDA": 2.97, "HSE06": 4.31}, "lattice_constants_A": {"r²SCAN+rVV10": [3.152, 4.998], "r²SCAN": [3.156, 5.007], "PBEsol": [3.16, 5.003], "LDA": [3.135, 4.962], "HSE06": [3.155, 4.994]}, "what_explains_them_in_r²SCAN+rVV10": {"c_over_a": 1.586, "mean_u": 0.3842, "least_and_most_buckling_of_a_column_A": [0.49, 0.65], "volume_per_cation_site_A3": 21.5, "density_g_per_cm3": 4.077, "by_element": {"Al": {"coordination": 4.0, "bond_A": 1.894, "bader_charge_e": 2.5, "born_charge_11_33_e": [2.57, 2.72], "shift_against_N_pm_per_MV_per_cm": 0.23, "shift_against_N_pm_per_percent_of_strain": 0.96}, "Hf": {"coordination": 4.0, "bond_A": 2.031, "bader_charge_e": 2.33, "born_charge_11_33_e": [3.5, 3.97], "shift_against_N_pm_per_MV_per_cm": 0.38, "shift_against_N_pm_per_percent_of_strain": 2.38}, "Li": {"coordination": 3.9, "bond_A": 2.035, "bader_charge_e": 0.87, "born_charge_11_33_e": [0.89, 0.96], "shift_against_N_pm_per_MV_per_cm": 0.2, "shift_against_N_pm_per_percent_of_strain": 0.94}, "N": {"coordination": 3.9, "bond_A": 1.906, "bader_charge_e": -2.42, "born_charge_11_33_e": [-2.58, -2.75]}}, "largest_shear_stress_that_the_held_shape_leaves_GPa": 0.6, "effective_polar_frequency_11_33_per_cm": [648, 565], "ions'_part_of_the_permittivity_33": {"linear": 5.74, "between fields of ±1 MV/cm": 5.74}, "with_the_ions_clamped": {"e33_C_per_m2": -0.47, "C33_GPa": 439}, "ions'_part_of_e33_C_per_m2": {"linear": 2.3, "between strains of ±0.5%": 2.3}}}}, "changes": {"from": "AlN, stress-free", "the wurtzite phase's static permittivity along c": {"r²SCAN+rVV10": 1.29, "r²SCAN": 1.28, "PBEsol": 1.4, "LDA": 1.4, "HSE06": 1.33, "methods_agree_on_the_sign": "yes"}, "the wurtzite phase's e33, in C/m²": {"r²SCAN+rVV10": 0.31, "r²SCAN": 0.3, "PBEsol": 0.32, "LDA": 0.35, "HSE06": 0.33, "methods_agree_on_the_sign": "yes"}, "the wurtzite phase's d33 with its plane clamped, in pm/V": {"r²SCAN+rVV10": 1.93, "r²SCAN": 1.83, "PBEsol": 2.24, "LDA": 2.29, "HSE06": 2.04, "methods_agree_on_the_sign": "yes"}, "the wurtzite phase's thickness coupling kt², in %": {"r²SCAN+rVV10": 3.5, "r²SCAN": 3.3, "PBEsol": 3.9, "LDA": 4.2, "HSE06": 3.7, "methods_agree_on_the_sign": "yes"}, "the wurtzite phase's C33, in GPa": {"r²SCAN+rVV10": -72, "r²SCAN": -72, "PBEsol": -70, "LDA": -75, "HSE06": -74, "methods_agree_on_the_sign": "yes"}}, "r²SCAN+rVV10_structure_of_the_wurtzite_phase": {"cell_A": [[9.455, 0.0, 0.0], [0.0, 10.918, 0.0], [0.0, 0.0, 9.996]], "fractional_positions": {"Al": "0.9988 0.9982 0.0004; 0.1647 0.2488 0.0000; 0.0009 0.1612 0.2509; 0.1638 0.4148 0.2456; 0.9934 0.9983 0.5022; 0.1589 0.2506 0.5031; 0.9988 0.1648 0.7521; 0.1619 0.4158 0.7536; 0.0040 0.5050 0.9938; 0.1692 0.7477 0.9987; 0.0018 0.6739 0.2482; 0.1620 0.9149 0.2434; 0.9951 0.5024 0.5065; 0.1597 0.7517 0.5039; 0.0023 0.6713 0.7496; 0.1624 0.9128 0.7539; 0.3338 0.9974 0.0034; 0.5004 0.2460 0.0053; 0.3307 0.1696 0.2462; 0.5025 0.4137 0.2479; 0.5059 0.2466 0.4982; 0.3294 0.1633 0.7553; 0.3302 0.5037 0.0091; 0.4987 0.7481 0.0018; 0.3370 0.6772 0.2403; 0.5054 0.9127 0.2442; 0.5102 0.7502 0.5032; 0.5031 0.9123 0.7537; 0.6675 0.9974 0.9999; 0.8331 0.2462 0.9974; 0.6660 0.1597 0.2504; 0.6736 0.9972 0.5020; 0.8329 0.2469 0.5054; 0.6691 0.1608 0.7525; 0.8376 0.4168 0.7551; 0.6661 0.5062 0.0012; 0.8343 0.7501 0.0033; 0.8340 0.9123 0.2483; 0.6735 0.5061 0.5021; 0.8317 0.7480 0.4990; 0.6691 0.6753 0.7477; 0.8350 0.9149 0.7504", "Hf": "0.3328 0.9982 0.4926; 0.4978 0.4177 0.7491; 0.3297 0.5053 0.4817; 0.8342 0.4189 0.2446", "Li": "0.3310 0.6756 0.7532; 0.6659 0.6735 0.2500", "N": "0.9996 0.0008 0.1900; 0.1633 0.2497 0.1905; 0.9977 0.1647 0.4428; 0.1476 0.4111 0.4357; 0.9993 0.0023 0.6922; 0.1648 0.2484 0.6936; 0.9999 0.1658 0.9415; 0.1682 0.4150 0.9439; 0.0125 0.5081 0.1830; 0.1664 0.7522 0.1901; 0.9998 0.6630 0.4404; 0.1521 0.9144 0.4347; 0.9996 0.4997 0.6955; 0.1546 0.7579 0.6867; 0.0007 0.6680 0.9386; 0.1668 0.9173 0.9446; 0.3323 0.0025 0.1995; 0.5002 0.2465 0.1947; 0.3311 0.1803 0.4385; 0.5151 0.4113 0.4439; 0.3317 0.9991 0.6975; 0.4998 0.2371 0.6891; 0.3328 0.1661 0.9453; 0.4964 0.4147 0.9531; 0.3330 0.4980 0.2087; 0.4937 0.7576 0.1859; 0.3331 0.6860 0.4357; 0.5138 0.9154 0.4363; 0.3197 0.4919 0.6814; 0.5106 0.7567 0.6886; 0.3333 0.6631 0.9581; 0.5000 0.9186 0.9428; 0.6686 0.9989 0.1896; 0.8333 0.2380 0.1887; 0.6693 0.1637 0.4419; 0.8334 0.4139 0.4510; 0.6690 0.9996 0.6920; 0.8323 0.2500 0.6957; 0.6654 0.1662 0.9421; 0.8344 0.4161 0.9478; 0.6573 0.4933 0.1846; 0.8464 0.7551 0.1873; 0.6693 0.6646 0.4529; 0.8340 0.9153 0.4408; 0.6783 0.5038 0.6936; 0.8372 0.7519 0.6910; 0.6682 0.6678 0.9391; 0.8334 0.9175 0.9399"}}, "run_times": ["one phase's search with PET-MAD, and its r²SCAN+rVV10 relaxations in our DFT code, 2 runs (96 atoms): 159 to 249 s each on 8 vCPUs (AMD EPYC, Intel Xeon).", "r²SCAN+rVV10 relaxations and responses to fields and strains, for 1 phase, in our DFT code (96 atoms): 897 s on 16 vCPUs (AMD EPYC).", "the phases relaxed again in r²SCAN, in our DFT code, with steps from PET-MAD (96 atoms): 46 s on 8 vCPUs (Intel Xeon).", "r²SCAN relaxations and responses to fields and strains, for 1 phase, in our DFT code (96 atoms): 384 s on 16 vCPUs (AMD EPYC).", "the phases relaxed again in PBEsol, in our DFT code, with steps from PET-MAD (96 atoms): 26 s on 8 vCPUs (AMD EPYC).", "PBEsol relaxations and responses to fields and strains, for 1 phase, in our DFT code (96 atoms): 789 s on 16 vCPUs (Intel Xeon).", "the phases relaxed again in LDA, in our DFT code, with steps from PET-MAD (96 atoms): 38 s on 8 vCPUs (Intel Xeon).", "LDA relaxations and responses to fields and strains, for 1 phase, in our DFT code (96 atoms): 386 s on 16 vCPUs (Intel Xeon).", "HSE06 relaxations and responses to fields and strains, for 1 phase, in our DFT code (96 atoms): 6,175 s on 16 vCPUs (Intel Xeon)."]}